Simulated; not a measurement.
{"formula": "Y6TeSe2S3", "space_group": "C2/m", "property": "relaxed structure and formation energy", "method": {"name": "r²SCAN", "program": "dft", "known_error": "On compounds other than oxides and halides in our tests, it missed measured formation enthalpies by 0.06 eV per atom and volumes by 1.6% on average. Its competing phases and elements may have used any of our builds. Put on one zero, their energies agreed within 0.13 meV per atom in nine of ten, but about one magnetic run in fifty ended in another state."}, "notes": ["A learned potential took the relaxation's first steps, and DFT finished it. No distortion of lower symmetry was looked for, except any that an order of spins or orbitals brings, so the crystal may be unstable against one.", "The values with spin–orbit coupling rest on a further run, with no atom moved. All the others leave it out.", "The hull is built from a list of measured and predicted phases of these elements, in the same method. Most of those were relaxed by a learned potential and then loosely by DFT, which in a few left the potential's cell as it was.", "In our tests the cohesive energies of 22 transition metals missed by 0.4 eV per atom on average, and a compound carries its elements' errors in proportion.", "The states at the Fermi level are averaged over about 0.1 eV.", "A label such as Y1 counts that element's sites, in the structure's order.", "Our list of phases has no other structure of this formula, so none was compared."], "structure": {"cell": {"a": 17.717, "b": 4.014, "c": 8.166, "beta": 104.39}, "sites": [["Y", "4i", 0.1605, 0, 0.5974], ["Y", "4i", 0.1779, 0, 0.0687], ["Y", "4i", 0.4944, 0, 0.2795], ["Te", "2a", 0, 0, 0], ["Se", "4i", 0.3322, 0, 0.6665], ["S", "2c", 0, 0, 0.5], ["S", "4i", 0.3354, 0, 0.17]], "relaxed_in": "r²SCAN", "before_relaxation": {"source": "a calculated one from the Alexandria database", "space_group": "C2/m", "cell": {"a": 17.764, "b": 4.025, "c": 8.191, "beta": 104.33}, "sites": [["Y", "4i", 0.1608, 0, 0.5976], ["Y", "4i", 0.1779, 0, 0.0684], ["Y", "4i", 0.4942, 0, 0.2791], ["Te", "2a", 0, 0, 0], ["Se", "4i", 0.3325, 0, 0.6669], ["S", "2c", 0, 0, 0.5], ["S", "4i", 0.3354, 0, 0.1697]]}}, "values": {"formation_energy_eV_per_atom": -2.057, "energy_above_hull_meV_per_atom": 26, "cohesive_energy_eV_per_atom": 5.47, "band_gap_eV": 0.0, "states_at_fermi_level_per_eV_per_atom": 0.32, "unenhanced_sommerfeld_coefficient_mJ_per_K2_per_mol_of_atoms": 0.74, "density_g_per_cm3": 5.4, "volume_Å3_per_atom": 23.44, "magnetic_order": "none", "formation_energy_with_spin_orbit_eV_per_atom": -2.055, "band_gap_with_spin_orbit_eV": 0.0, "states_at_fermi_level_with_spin_orbit_per_eV_per_atom": 0.32, "dimensions_of_bonding": 3, "is_polar": false, "nearest_neighbours_Å": {"Y–S": 2.68, "Y–Se": 2.95, "Y–Te": 3.06}, "neighbours": {"Y1": "3 S (2 at 2.75 and 1 at 2.76 Å) and 3 Se (1 at 2.95 and 2 at 2.97 Å) [YS₃Se₃ octahedron, angles 85 to 94°]", "Y2": "3 S (1 at 2.71 and 2 at 2.77 Å), 2 Se at 2.99 Å, 1 Te at 3.06 Å and 2 Y at 3.64 Å [YS₃Se₂Te octahedron, angles 84 to 97°]", "Y3": "3 S (2 at 2.68 and 1 at 2.73 Å), 1 Se at 2.99 Å, 2 Te at 3.06 Å and 1 Y at 3.56 Å [YS₃SeTe₂ octahedron, angles 82 to 97°]", "Te": "6 Y at 3.06 Å", "Se": "6 Y (1 at 2.95, 2 at 2.97 and 3 at 2.99 Å)", "S1": "6 Y (4 at 2.68 and 2 at 2.76 Å)", "S2": "6 Y at 2.71 to 2.77 Å"}, "lowest_mixture_of_other_formulas": [{"formula": "Y2SeS", "space_group": "R-3m", "share_of_atoms": 0.667, "formation_energy_eV_per_atom": -2.153, "structure_is_from": "Alexandria"}, {"formula": "Y2TeS", "space_group": "P6_3/mmc", "share_of_atoms": 0.333, "formation_energy_eV_per_atom": -1.946, "structure_is_by_analogy": true}], "energy_above_that_mixture_meV_per_atom": 26}, "notes_on_the_results": {"notes": ["Through its 3 Se and 3 S, Y1 shares edges with 12 Y, and corners with 6 Y (Y–S/Se–Y 177 to 180°). Through its 1 Te, 2 Se and 3 S, Y2 shares edges with 12 Y, and corners with 6 Y (Y–S/Se/Te–Y 177 to 180°). Through its 2 Te, 1 Se and 3 S, Y3 shares edges with 12 Y, and corners with 6 Y (Y–S/Se/Te–Y 178 to 180°).", "The formation energy is relative to hcp Y (ferromagnetic in r²SCAN, unlike the real metal; the moments lower that metal by about 40 meV per Y atom), trigonal Te, trigonal Se and orthorhombic S₈.", "No lower state came from starting with parallel spins."]}, "run_times": {"relaxation_and_ground_state": ["The learned potential PET-MAD, first guess at the structure, which DFT may not use (12 atoms): 13 s on 4 vCPUs (AMD EPYC).", "r²SCAN single point, 2 runs (12 atoms): 14 s (135 k-points, light settings) and 16 s (36 k-points, spin-polarised) on 4 vCPUs (AMD EPYC).", "r²SCAN single point, 3 runs (12 atoms): from 7 s (135 k-points, spin-polarised, light settings) to 10 s (288 k-points) on 16 vCPUs (AMD EPYC), summing to 26 s.", "r²SCAN relaxation (12 atoms, 160 k-points, 5 steps): 14 s on 16 vCPUs (AMD EPYC).", "r²SCAN single point with band energies (12 atoms, 160 k-points, bands at 225 k-points): 13 s on 16 vCPUs (AMD EPYC).", "r²SCAN single point with density of states (12 atoms, 80 k-points, 640-point k-mesh for the density of states): 15 s on 16 vCPUs (Intel Xeon).", "r²SCAN+SOC single point with density of states (12 atoms, 80 k-points, 640-point k-mesh for the density of states): 43 s on 16 vCPUs (AMD EPYC).", "Together these used 32 vCPU-minutes."]}}